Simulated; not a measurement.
{"formula": "ScNi4Ga2Al", "space_group": "R-3m", "property": "relaxed structure and formation energy", "method": {"name": "r²SCAN", "program": "dft", "known_error": "On alloys and other crystals with few anions or none in our tests, it missed measured formation enthalpies by 0.05 eV per atom and volumes by 1.5% on average. Its competing phases and elements may have used any of our builds. Put on one zero, their energies agreed within 0.13 meV per atom in nine of ten, but about one magnetic run in fifty ended in another state."}, "notes": ["A learned potential took the relaxation's first steps, and DFT finished it. No distortion of lower symmetry was looked for, except any that an order of spins or orbitals brings, so the crystal may be unstable against one.", "The hull is built from a list of measured and predicted phases of these elements, in the same method. Most of those were relaxed by a learned potential and then loosely by DFT, which in a few left the potential's cell as it was.", "In our tests the cohesive energies of 22 transition metals missed by 0.4 eV per atom on average, and a compound carries its elements' errors in proportion.", "The states at the Fermi level are averaged over about 0.1 eV.", "A label such as Ni1 counts that element's sites, in the structure's order.", "Our list of phases has no other structure of this formula, so none was compared."], "structure": {"cell": {"a": 4.135, "c": 20.524}, "sites": [["Sc", "3a", 0, 0, 0], ["Ni", "6c", 0, 0, 0.1285], ["Ni", "6c", 0, 0, 0.3827], ["Ga", "6c", 0, 0, 0.2502], ["Al", "3b", 0, 0, 0.5]], "relaxed_in": "r²SCAN", "before_relaxation": {"source": "a calculated one from the Alexandria database", "space_group": "R-3m", "cell": {"a": 4.185, "c": 20.712}, "sites": [["Sc", "3a", 0, 0, 0], ["Ni", "6c", 0, 0, 0.1289], ["Ni", "6c", 0, 0, 0.3823], ["Ga", "6c", 0, 0, 0.2511], ["Al", "3b", 0, 0, 0.5]]}}, "values": {"formation_energy_eV_per_atom": -0.526, "energy_above_hull_meV_per_atom": 58, "cohesive_energy_eV_per_atom": 4.52, "band_gap_eV": 0.0, "states_at_fermi_level_per_eV_per_atom": 0.47, "unenhanced_sommerfeld_coefficient_mJ_per_K2_per_mol_of_atoms": 1.1, "density_g_per_cm3": 7.31, "volume_Å3_per_atom": 12.67, "magnetic_order": "none", "dimensions_of_bonding": 3, "is_polar": false, "nearest_neighbours_Å": {"Ni–Al": 2.41, "Ni–Ga": 2.49, "Sc–Ni": 2.59}, "neighbours": {"Sc": "8 Ni (6 at 2.59 and 2 at 2.64 Å) and 6 Ga at 2.93 Å", "Ni1": "4 Ga (1 at 2.50 and 3 at 2.56 Å), 3 Al at 2.51 Å, 1 Sc at 2.64 Å and 6 Ni (3 at 2.86 and 3 at 2.89 Å)", "Ni2": "1 Al at 2.41 Å, 4 Ga (3 at 2.49 and 1 at 2.72 Å), 3 Sc at 2.59 Å and 3 Ni at 2.89 Å", "Ga": "8 Ni at 2.49 to 2.72 Å, 3 Sc at 2.93 Å and 3 Al at 2.94 Å", "Al": "8 Ni (2 at 2.41 and 6 at 2.51 Å) [cube]"}, "lowest_mixture_of_other_formulas": [{"formula": "ScNi3Ga2", "space_group": "P6_3/mmc", "share_of_atoms": 0.75, "formation_energy_eV_per_atom": -0.555, "structure_is_from": "OQMD"}, {"formula": "NiAl", "space_group": "Pm-3m", "share_of_atoms": 0.25, "formation_energy_eV_per_atom": -0.676, "structure_is_from": "the Materials Project"}], "energy_above_that_mixture_meV_per_atom": 58}, "notes_on_the_results": {"notes": ["The formation energy is relative to hcp Sc (ferromagnetic in r²SCAN, unlike the real metal; the moments lower that metal by about 40 meV per Sc atom), ferromagnetic fcc Ni, α-Ga and fcc Al.", "No lower state came from starting with parallel or opposed spins."]}, "run_times": {"relaxation_and_ground_state": ["The learned potential PET-OMat, first guess at the structure, which DFT may not use (8 atoms): 9 s on 4 vCPUs (AMD EPYC).", "r²SCAN single point, 11 runs: from 7 s (8 atoms, 108 k-points, spin-polarised) to 29 s (16 atoms, 196 k-points, spin-polarised, light settings) on 4 vCPUs (AMD EPYC), summing to 2.8 min.", "r²SCAN relaxation (8 atoms, 392 k-points, 6 steps): 16 s on 4 vCPUs (AMD EPYC).", "r²SCAN single point with band energies (8 atoms, 500 k-points, bands at 213 k-points): 11 s on 4 vCPUs (AMD EPYC).", "Together these used 13 vCPU-minutes."]}}